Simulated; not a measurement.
{"formula": "Na2B2O4(OH)4·6H2O", "space_group": "P-1", "property": "Seebeck coefficient against doping and temperature", "of": {"carriers": "holes"}, "method": {"name": "Boltzmann equation at a constant relaxation time, on r²SCAN's bands with spin–orbit coupling and without rVV10", "program": "The DFT code and BoltzTraP2 26.3.1", "known_error": "In our only tests with gaps over 1 eV in r²SCAN, on three oxides and TiCoSb, whose gaps reach 2.2 eV, it fell short of all 14 measured coefficients, typically by a third."}, "notes": ["BoltzTraP2 interpolated the bands from 193 k-points that symmetry leaves distinct, and misses further points near the edges by about 1 meV.", "Each mass is that of one parabolic band with as many holes and the same conductivity or Seebeck coefficient.", "The values without an axis are for grains of all orientations side by side. In so low a symmetry the axes are the conductivity's principal ones, which are found anew at each doping and temperature.", "While one sign of carrier conducts, the coefficient depends on how the relaxation time changes with energy, and not on its length. The second set of values has scattering in proportion to the density of states, which in doped crystals missed measurements by more, nearly always falling short, and sometimes had the wrong sign.", "The highest power factor is sought among the dopings of 10¹⁷ to 10²¹ per cm³ that give the coefficient the carriers' own sign, and leave the Fermi level within 0.5 eV of the gap.", "Doping only moves the Fermi level in the static crystal's bands, which is crude at 10²¹ per cm³. Phonon drag and polarons are left out, and whether the crystal can be so doped or so heated isn't calculated.", "The remaining notes are on the crystal's structure and ground state.", "The gap in r²SCAN+rVV10 is typically 20 to 30% too narrow, by our tests."], "caution": "Some of these results are doubtful; see the notes after them.", "values": {"net_doping_per_cm3": [1e+18, 1e+19, 1e+20, 1e+21], "seebeck_coefficient_microvolt_per_K": {"300 K": [756, 558, 359, 154], "600 K": [770, 571, 372, 164], "900 K": [781, 582, 383, 177]}, "seebeck_coefficient_with_scattering_by_density_of_states_microvolt_per_K": {"300 K": [739, 541, 343, 147], "600 K": [769, 570, 371, 166], "900 K": [781, 582, 383, 178]}, "seebeck_coefficient_by_axis_microvolt_per_K": {"best conducting": {"300 K": [755, 556, 358, 153], "600 K": [768, 570, 370, 162], "900 K": [776, 578, 379, 172]}, "second": {"300 K": [758, 559, 361, 160], "600 K": [775, 576, 377, 170], "900 K": [786, 588, 389, 183]}, "third": {"300 K": [759, 560, 361, 148], "600 K": [765, 567, 367, 159], "900 K": [788, 590, 391, 190]}}, "conductivity_over_relaxation_time_1e18_per_ohm_m_s": {"300 K": [0.0016, 0.016, 0.15, 1.4], "600 K": [0.00091, 0.0091, 0.09, 0.8], "900 K": [0.00063, 0.0063, 0.062, 0.55]}, "conductivity_over_relaxation_time_by_axis_1e18_per_ohm_m_s": {"best conducting": {"300 K": [0.0029, 0.029, 0.28, 2.5], "600 K": [0.0017, 0.017, 0.16, 1.4], "900 K": [0.0011, 0.011, 0.11, 0.99]}, "second": {"300 K": [0.0012, 0.012, 0.12, 1.1], "600 K": [0.00074, 0.0074, 0.074, 0.66], "900 K": [0.00053, 0.0053, 0.052, 0.47]}, "third": {"300 K": [0.00059, 0.0059, 0.058, 0.51], "600 K": [0.00033, 0.0033, 0.033, 0.28], "900 K": [0.00023, 0.0023, 0.023, 0.2]}}, "fermi_level_below_the_valence_band_top_eV": {"300 K": [-0.19, -0.13, -0.07, 0.0], "600 K": [-0.41, -0.29, -0.17, -0.04], "900 K": [-0.64, -0.46, -0.28, -0.09]}, "conductivity_mass_in_electron_masses": {"300 K": [18, 18, 18, 21], "600 K": [31, 31, 31, 35], "900 K": [45, 45, 45, 51]}, "seebeck_mass_in_electron_masses": {"300 K": [7.6, 7.6, 7.5, 6.3], "600 K": [4.2, 4.2, 4.2, 3.5], "900 K": [3.1, 3.1, 3.0, 2.6]}, "highest_power_factor_over_relaxation_time_1e10_W_per_m_K2_s": {"300 K": 3.5, "600 K": 2.3, "900 K": 1.8}, "doping_at_that_power_factor_per_cm3": {"300 K": 6e+20, "600 K": 7e+20, "900 K": 7e+20}, "seebeck_coefficient_at_that_power_factor_microvolt_per_K": {"300 K": 196, "600 K": 204, "900 K": 206}, "gap_of_these_bands_eV": 4.85}, "structure": {"cell": {"a": 6.579, "b": 6.925, "c": 7.149, "alpha": 70.27, "beta": 79.7, "gamma": 65.02}, "sites": [["Na", "1a", 0, 0, 0], ["Na", "1d", 0.5, 0, 0], ["H", "2i", 0.009, 0.6703, 0.499], ["H", "2i", 0.0945, 0.1797, 0.2587], ["H", "2i", 0.1215, 0.5332, 0.2], ["H", "2i", 0.2453, 0.9262, 0.3313], ["H", "2i", 0.3337, 0.5916, 0.1596], ["H", "2i", 0.3342, 0.1288, 0.6463], ["H", "2i", 0.3187, 0.9005, 0.6795], ["H", "2i", 0.3178, 0.4698, 0.9212], ["B", "2i", 0.3087, 0.5089, 0.6305], ["O", "2i", 0.0642, 0.5975, 0.6321], ["O", "2i", 0.1877, 0.0509, 0.2115], ["O", "2i", 0.2017, 0.6126, 0.0975], ["O", "2i", 0.2844, 0.0163, 0.7429], ["O", "2i", 0.3672, 0.7094, 0.5354], ["O", "2i", 0.3884, 0.3647, 0.4969], ["O", "2i", 0.3962, 0.3866, 0.8241]], "relaxed_in": "r²SCAN+rVV10", "starting_structure": "a measured one from the Crystallography Open Database"}, "ground_state": {"method": "r²SCAN+rVV10", "program": "dft", "energy_above_hull_meV_per_atom": 40, "magnetic_order": "none"}, "notes_on_the_results": {"notes": ["The holes are so heavy that they may hop rather than move in bands, which the calculation assumes.", "The bands have a gap of 4.85 eV, against a gap of 4.85 eV without spin–orbit coupling.", "Within 0.3 eV of their top, the valence bands have maxima at Γ (one valley) and at the zone-boundary point k = (0, 0.5, 0) (one valley, 0.28 eV lower). Here k is in the reciprocal axes of the conventional cell. Valleys with a barrier of under 15 meV between them count as one.", "The remaining notes are on the crystal's structure and ground state.", "Its volume ends 6% smaller than in the measured structure from which it began. The calculation leaves out thermal and zero-point expansion."]}, "run_times": {"this_property": ["r²SCAN single point, 2 runs (34 atoms): 7 s (48 k-points) and 15 s (150 k-points) on 16 vCPUs (AMD EPYC).", "r²SCAN single point with band energies, 3 runs (34 atoms, 48 k-points): from 6 s (bands at 30 k-points) to 12 s (bands at 155 k-points) on 16 vCPUs (AMD EPYC), summing to 26 s.", "r²SCAN+SOC single point with band energies, 2 runs (34 atoms, 48 k-points): 32 s (bands at 76 k-points) and 54 s (bands at 153 k-points) on 16 vCPUs (AMD EPYC).", "BoltzTraP2, band interpolation and Boltzmann transport (34 atoms, 8 bands, 193 irreducible k-points): 3 s on 4 vCPUs (Intel Xeon).", "BoltzTraP2, band interpolation and search for valleys (34 atoms, 8 bands, 193 irreducible k-points): 2 s on 4 vCPUs (Intel Xeon).", "Together these used 36 vCPU-minutes."]}}